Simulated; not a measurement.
{"material": "amorphous Si₇₁H₁₆N₁₃ at 2.346 g/cm³", "family": "covalent amorphous films", "design": {"base": "Si", "second": "N", "second_percent": 13, "third": "H", "third_percent": 16, "fourth": null, "fourth_percent": 0, "packing": 99}, "nominal_atomic_percent": {"H": 16.0, "N": 13.0, "Si": 71.0}, "method": "One cell of this glass, which learned potentials quenched from the melt and DFT then relaxed. One cell's values scatter about the glass's. Springs hindered gas molecules from forming while it was hot, and where there is Si they also hinder any O from bonding to C or H. The density is an input. So fast a quench leaves far more dangling bonds than a real film has, and the composition may really crystallise or unmix. VASP then calculated the cells in r²SCAN+rVV10 at one k-point, without spin. A cell counts as relaxed if no force is over 0.15 eV/Å. A learned potential proposes how the ions follow a strain or a field, and directions in which it slides are pinned. That can leave one cell's modulus a fifth too high. The moduli are Voigt's averages, an upper bound. Neighbours are counted within 0.4 Å of the sum of their covalent radii but not across four-membered rings, and their means are over the atoms other than hydrogen. The mean bond length averages each kind of bond's median, and leaves out bonds to hydrogen. The formation energy is from the elements' crystals and molecules, whose runs had their own cutoff and k-meshes, with no correction. The electrons' responses are plain r²SCAN's. The spectrum is of independent electrons on a finer mesh, with the empty bands raised by HSE06's shift. The index is at 633 nm, from ε∞ in a finite field, with that spectrum's dispersion. A defect's absorption can pull a cell's index below √ε∞.", "check_against_measurements": {"summary": "Against measurements on deposited films, at their measured densities, this method's mean error, and its root-mean-square error in a change, were: Young's modulus 15% high and 31% (9 cases, and 4 with no value); index 31% high and 76% (10 cases, and 7 with no value); dielectric constant κ 4% low and 23% (13 cases, and 1 with no value). Over amorphous materials of all sorts, they were 1% high and 2% for 50 bond lengths, and 1% high and 13% for 53 coordination numbers. The index did no better than predicting no change. No formation energy or thermal conductivity was compared.", "properties": {"Young's modulus": {"bar": "missed, with an error in a change of 31%, against a bar of 22% and 143% for predicting no change", "least_change_taken_as_resolved": "37%"}, "dielectric constant κ": {"bar": "missed, with an error in a change of 23%, against a bar of 15% and 40% for predicting no change", "least_change_taken_as_resolved": "27%"}, "mean bond length": {"bar": "missed, with an error in a change of 2.7% among films, against a bar of 2% and 22% for predicting no change", "least_change_taken_as_resolved": "4%"}, "mean coordination number": {"bar": "missed, with an error in a change of 13% (15% among films), against a bar of 10% and 69% for predicting no change", "least_change_taken_as_resolved": "17%"}}, "failed": {"refractive index": "an error in a change of 76%, against a bar of 3.5% and 18% for predicting no change"}}, "atoms_in_the_cell": {"H": 19, "N": 15, "Si": 82}, "density_g_per_cm3": 2.346, "youngs_modulus_gpa": 116.074, "mean_coordination": 3.845, "mean_bond_length_angstrom": 2.193, "formation_energy_ev_per_atom": -0.048, "pressure_gpa": 2.408, "static_dielectric_constant": 13.029, "refractive_index": 3.672, "bulk_modulus_gpa": 81.619, "shear_modulus_gpa": 45.953, "electronic_dielectric_constant": 11.09, "hse06_gap_between_levels_at_gamma_ev": 0.644, "failures": [], "structure_from_the_learned_potential": {"cubic_cell_side_angstrom": 12.147, "positions_angstrom": {"H": [[6.59, 10.59, 9.975], [3.88, 2.296, 8.775], [7.478, 7.5, 0.986], [3.626, 1.759, 6.735], [5.704, 8.205, 2.99], [8.398, 11.832, 10.698], [6.746, 10.313, 7.575], [4.292, 9.901, 4.103], [8.143, 0.179, 0.884], [9.845, 0.705, 9.961], [11.856, 11.166, 6.255], [2.992, 9.053, 1.419], [0.894, 8.63, 10.516], [3.976, 11.821, 10.029], [6.481, 9.947, 4.542], [5.665, 0.649, 9.231], [3.778, 10.613, 2.097], [8.713, 1.269, 8.872], [6.827, 1.118, 10.835]], "N": [[3.198, 0.709, 0.147], [2.319, 3.335, 0.306], [5.267, 0.516, 2.234], [10.632, 10.348, 2.837], [0.453, 9.595, 0.813], [8.093, 9.291, 2.758], [0.411, 0.936, 0.373], [0.285, 11.086, 10.508], [9.975, 8.393, 0.915], [5.246, 11.043, 0.031], [7.766, 9.858, 12.141], [10.368, 11.095, 0.197], [10.561, 1.026, 10.594], [5.317, 8.593, 10.984], [2.779, 10.051, 11.465]], "Si": [[1.783, 8.992, 5.535], [3.353, 5.116, 7.759], [1.086, 9.833, 11.346], [6.263, 9.998, 11.288], [11.404, 6.481, 4.621], [6.73, 6.116, 5.04], [4.279, 10.927, 7.327], [2.013, 6.619, 2.239], [9.89, 2.987, 6.014], [4.781, 3.429, 8.418], [1.087, 2.377, 9.802], [1.858, 1.727, 11.867], [4.572, 7.077, 8.047], [11.16, 3.383, 2.169], [8.678, 11.351, 12.051], [1.786, 4.491, 9.291], [11.495, 12.12, 11.523], [1.597, 10.522, 3.801], [6.438, 5.194, 1.428], [11.746, 11.601, 3.367], [3.737, 11.476, 11.442], [10.122, 7.248, 6.336], [5.617, 7.851, 6.073], [2.687, 5.034, 5.569], [0.934, 0.914, 8.039], [1.159, 3.375, 4.939], [10.962, 2.701, 10.655], [0.131, 1.308, 2.058], [3.309, 8.978, 8.541], [0.048, 11.039, 8.742], [11.529, 7.52, 8.174], [3.024, 0.181, 4.401], [5.871, 2.763, 4.758], [7.32, 9.089, 6.98], [8.46, 3.86, 7.566], [11.27, 0.15, 5.475], [7.883, 7.644, 8.666], [6.718, 5.626, 11.31], [4.07, 9.442, 5.506], [8.154, 6.035, 6.939], [9.876, 4.295, 9.391], [9.088, 0.802, 5.906], [9.117, 10.322, 3.706], [5.384, 0.638, 3.958], [1.566, 6.847, 4.613], [1.646, 9.005, 1.997], [8.417, 0.084, 8.009], [4.801, 4.805, 4.545], [8.289, 8.7, 1.162], [7.856, 0.313, 4.033], [8.066, 5.337, 3.171], [10.93, 9.818, 1.217], [6.165, 2.122, 11.693], [9.869, 8.526, 9.489], [9.961, 10.477, 8.17], [7.506, 3.077, 1.126], [10.309, 7.521, 11.562], [3.57, 8.627, 10.821], [10.299, 6.196, 2.659], [0.156, 6.339, 11.498], [4.226, 5.322, 2.358], [6.109, 0.307, 7.863], [4.545, 1.505, 1.019], [9.389, 9.475, 6.01], [2.817, 0.504, 6.715], [6.439, 2.565, 7.059], [2.02, 2.002, 3.297], [5.282, 3.956, 10.616], [3.285, 3.271, 1.792], [0.074, 5.333, 1.467], [11.107, 4.141, 4.368], [12.03, 2.138, 6.422], [11.891, 5.552, 9.316], [1.094, 9.112, 7.784], [7.796, 2.723, 3.391], [9.053, 5.504, 11.249], [5.162, 11.004, 1.77], [2.462, 6.73, 11.913], [9.711, 3.62, 0.381], [6.399, 9.52, 3.127], [3.004, 4.515, 11.312], [5.988, 7.33, 9.957]]}}, "structure_relaxed_by_dft": {"cubic_cell_side_angstrom": 12.147, "positions_angstrom": {"H": [[6.631, 10.67, 9.97], [3.874, 2.294, 8.814], [7.503, 7.495, 0.92], [3.658, 1.78, 6.737], [5.71, 8.135, 2.848], [8.351, 12.011, 10.865], [6.721, 10.251, 7.617], [4.242, 9.802, 4.031], [8.155, 0.1, 1.111], [9.724, 0.703, 10.133], [11.874, 11.138, 6.271], [3.0, 9.119, 1.459], [0.925, 8.641, 10.521], [3.977, 11.883, 10.032], [6.389, 9.855, 4.484], [5.622, 0.61, 9.229], [3.757, 10.66, 2.07], [8.623, 1.268, 8.953], [6.761, 1.068, 10.742]], "N": [[3.205, 0.724, 0.183], [2.338, 3.357, 0.312], [5.299, 0.512, 2.24], [10.613, 10.375, 2.829], [0.465, 9.641, 0.811], [8.078, 9.285, 2.732], [0.425, 0.941, 0.384], [0.298, 11.091, 10.5], [9.992, 8.431, 0.888], [5.258, 11.055, 0.028], [7.779, 9.881, 12.129], [10.373, 11.14, 0.2], [10.621, 1.003, 10.493], [5.34, 8.636, 10.953], [2.799, 10.077, 11.463]], "Si": [[1.751, 8.98, 5.525], [3.371, 5.104, 7.776], [1.107, 9.853, 11.347], [6.287, 10.038, 11.262], [11.406, 6.474, 4.629], [6.706, 6.046, 5.075], [4.294, 10.909, 7.263], [1.992, 6.653, 2.211], [9.936, 2.98, 6.064], [4.788, 3.418, 8.434], [1.108, 2.376, 9.807], [1.874, 1.747, 11.879], [4.578, 7.078, 8.042], [11.206, 3.434, 2.129], [8.671, 11.387, 0.008], [1.806, 4.485, 9.306], [11.512, 12.132, 11.511], [1.581, 10.527, 3.805], [6.441, 5.156, 1.437], [11.737, 11.616, 3.372], [3.744, 11.507, 11.445], [10.105, 7.249, 6.326], [5.614, 7.825, 6.047], [2.671, 5.047, 5.605], [0.966, 0.913, 8.056], [1.176, 3.381, 4.934], [10.952, 2.688, 10.612], [0.133, 1.319, 2.069], [3.312, 8.987, 8.516], [0.041, 11.051, 8.74], [11.526, 7.521, 8.167], [2.992, 0.175, 4.419], [5.833, 2.764, 4.766], [7.304, 9.063, 6.972], [8.452, 3.851, 7.565], [11.289, 0.134, 5.5], [7.87, 7.631, 8.665], [6.731, 5.636, 11.331], [4.044, 9.396, 5.457], [8.147, 6.024, 6.955], [9.872, 4.297, 9.375], [9.109, 0.81, 5.933], [9.091, 10.334, 3.682], [5.344, 0.648, 3.979], [1.573, 6.833, 4.599], [1.634, 9.009, 2.006], [8.42, 0.1, 8.039], [4.758, 4.778, 4.543], [8.305, 8.701, 1.132], [7.828, 0.315, 4.093], [8.025, 5.271, 3.208], [10.941, 9.851, 1.207], [6.157, 2.076, 11.632], [9.855, 8.526, 9.481], [9.951, 10.49, 8.185], [7.508, 3.04, 1.052], [10.329, 7.531, 11.558], [3.583, 8.649, 10.801], [10.301, 5.981, 2.704], [0.177, 6.353, 11.442], [4.244, 5.348, 2.358], [6.109, 0.297, 7.863], [4.58, 1.518, 1.02], [9.378, 9.495, 6.009], [2.848, 0.522, 6.731], [6.436, 2.559, 7.06], [2.041, 2.017, 3.287], [5.301, 3.966, 10.621], [3.325, 3.284, 1.802], [0.096, 5.381, 1.421], [11.111, 4.128, 4.387], [12.079, 2.117, 6.42], [11.897, 5.531, 9.28], [1.087, 9.118, 7.78], [7.716, 2.7, 3.337], [9.071, 5.516, 11.246], [5.154, 11.004, 1.76], [2.483, 6.755, 11.893], [9.725, 3.62, 0.361], [6.372, 9.455, 3.064], [3.033, 4.533, 11.311], [5.988, 7.325, 9.966]]}}, "run_times": ["melt and quenches on learned NEPs in LAMMPS, and an anneal on PET-MAD-S 1.6, 6 runs (110 to 116 atoms): 2,909 to 6,632 s each on 4 vCPUs (AMD EPYC, Intel Xeon).", "r²SCAN+rVV10 relaxation in VASP, 6 runs (110 to 116 atoms): 461 to 898 s each on 16 vCPUs (AMD EPYC, Intel Xeon).", "r²SCAN response to a field in VASP, 4 runs (110 to 116 atoms): 769 to 3,174 s each on 16 vCPUs (AMD EPYC, Intel Xeon).", "r²SCAN+rVV10 force constants in VASP, 4 runs (110 to 116 atoms): 926 to 1,084 s each on 16 vCPUs (AMD EPYC).", "r²SCAN+rVV10 elastic constants in VASP, 6 runs (110 to 116 atoms): 1,060 to 3,581 s each on 16 vCPUs (AMD EPYC).", "HSE06 levels in VASP, 4 runs (110 to 116 atoms): 128 to 179 s each on 16 vCPUs (AMD EPYC, Intel Xeon).", "r²SCAN optical spectrum in VASP, 4 runs (110 to 116 atoms): 423 to 787 s each on 16 vCPUs (AMD EPYC, Intel Xeon).", "r²SCAN response to a field in VASP (again, by damped steps, as the Born charges had missed their sum rule) (110 atoms): 7,096 s on 16 vCPUs (AMD EPYC)."]}